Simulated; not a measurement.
{"formula": "MgPd8Au2", "space_group": "C2/m", "property": "orbital make-up of the electronic states", "method": {"name": "r²SCAN, with Löwdin's projections of the states", "program": "our DFT code", "known_error": "In our tests on 61 crystals, our DFT code and VASP agreed within 0.05 eV on a centre and 1 point on a share nine times in ten, but another choice of orbitals often changes a share by 10 to 60% of itself, and typically moves a centre by 0.1 eV, or by 0.3 for an early metal's d and 0.7 for a metal's p."}, "notes": ["Our DFT code projects the states on free atoms' orbitals, made orthogonal by Löwdin's method, and our own script averages over energy, so counts and shares are approximate.", "A shell's centre is the mean energy of the middle 80% of its filled states, over all its element's atoms, and its marks are the means around their 10% and 90% points. Its count includes its share of the bonds, so a formally empty shell has one too.", "Energies are from the Fermi level, and states are counted down to −12 eV. A shell may have gaps between its marks, so its centre is a mean and needn't be a level. Weight in a distant band can pull a mark far out, and the centre too.", "Densities of states are of both spins, and are converged to about 5%, except beside narrow peaks and in dips. Those at the Fermi level are averaged over about 0.1 eV, so beside a steep edge they take in its tail.", "The rest of the states lies in shells that aren't named, such as most elements' outer s, or in no orbital, as between the atoms. Most metals' empty p shells aren't projected on, so their neighbours' counts and shares take in part of that weight.", "These states are calculated without spin–orbit coupling, which would split Au 5d."], "caution": "The crystal's structure or ground state is in some doubt; see the notes after the results.", "values": {"filled_shells": {"Pd 4d": {"electrons_per_atom": 9.4, "centre_eV": -2.33, "lower_mark_eV": -4.5, "upper_mark_eV": -0.5}, "Au 5d": {"electrons_per_atom": 9.7, "centre_eV": -4.01, "lower_mark_eV": -5.5, "upper_mark_eV": -1.4}}, "states_at_the_fermi_level_per_eV_per_atom": 0.98, "mean_states_per_eV_per_atom_in_ranges_from_the_fermi_level": {"−1.5 to 0 eV": 1.68, "−0.3 to 0 eV": 1.37, "0 to 0.3 eV": 0.61, "0 to 1.5 eV": 0.33}, "shares_at_the_fermi_level_percent": {"Pd 4d": 86, "Au 5d": 5, "the rest": 9}, "states_at_the_fermi_level_per_eV_per_atom_of_its_element": {"Pd 4d": 1.15, "Au 5d": 0.27}}, "structure": {"cell": {"a": 14.227, "b": 3.954, "c": 6.284, "beta": 105.85}, "sites": [["Mg", "2a", 0, 0, 0], ["Pd", "4i", 0.0884, 0, 0.4492], ["Pd", "4i", 0.1795, 0, 0.9096], ["Pd", "4i", 0.3665, 0, 0.824], ["Pd", "4i", 0.4558, 0, 0.2721], ["Au", "4i", 0.2742, 0, 0.361]], "relaxed_in": "r²SCAN", "starting_structure": "a calculated one from the Alexandria database"}, "ground_state": {"method": "r²SCAN", "program": "our DFT code", "energy_above_hull_meV_per_atom": 12, "magnetic_order": "ferromagnetic", "kind_of_order_is_decided_in_this_method": false}, "notes_on_the_results": {"notes": ["Within 1.5 eV of the Fermi level the density of states, per eV and atom and averaged over about 0.1 eV, is highest (1.88) at −1.35 eV. Within 1.5 eV of the Fermi level it is lowest (0.24) at +0.45 eV.", "The remaining notes are on the crystal's structure and ground state.", "The magnetic order is undecided, since the lowest states are too close to rank with confidence. DFT often gives a metal weak moments that the real one lacks, so this one's may not be real."]}, "run_times": {"this_property": ["Our DFT code, r²SCAN single point with density of states (11 atoms, 486 k-points, 3,179-point k-mesh for the density of states, spin-polarised): 3.2 min on 16 vCPUs (AMD EPYC)."]}}